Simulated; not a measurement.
{"formula": "ZnGa2Te3S", "space_group": "P1", "property": "relaxed structure and formation energy", "method": {"name": "r²SCAN+rVV10", "program": "dft", "known_error": "On compounds with a large volume per atom in our tests, it missed measured formation enthalpies by 0.06 eV per atom and volumes by 1.7% on average. Its competing phases and elements may have used any of our builds. Put on one zero, their energies agreed within 0.13 meV per atom in nine of ten, but about one magnetic run in fifty ended in another state."}, "notes": ["A learned potential took the relaxation's first steps, and DFT finished it. No distortion of lower symmetry was looked for, except any that an order of spins or orbitals brings, so the crystal may be unstable against one.", "The values with spin–orbit coupling rest on a further run, with no atom moved. All the others leave it out.", "The hull is built from a list of measured and predicted phases of these elements, in the same method. Most of those were relaxed by a learned potential and then loosely by DFT, which in a few left the potential's cell as it was.", "A label such as Ga1 counts that element's sites, in the structure's order.", "The formation energy is relative to hcp Zn, α-Ga, trigonal Te and orthorhombic S₈.", "Our list of phases has no other structure of this formula, so none was compared.", "The gap in r²SCAN+rVV10 is typically 20 to 30% too narrow, by our tests.", "With spin–orbit coupling a gap in r²SCAN+rVV10 is usually too narrow, so it needn't be nearer the real one than the gap without."], "values": {"formation_energy_eV_per_atom": -0.53, "energy_above_hull_meV_per_atom": 29, "cohesive_energy_eV_per_atom": 3.15, "band_gap_eV": 1.44, "gap_is_direct": false, "least_direct_gap_eV": 1.65, "density_g_per_cm3": 5.31, "volume_Å3_per_atom": 27.69, "magnetic_order": "none", "formation_energy_with_spin_orbit_eV_per_atom": -0.524, "band_gap_with_spin_orbit_eV": 1.26, "least_direct_gap_with_spin_orbit_eV": 1.47, "dimensions_of_bonding": 3, "is_polar": true, "nearest_neighbours_Å": {"Ga–S": 2.32, "Zn–S": 2.36, "Ga–Te": 2.61}, "neighbours": {"Zn": "1 S at 2.36 Å and 3 Te (1 at 2.63, 1 at 2.64 and 1 at 2.66 Å) [ZnSTe₃ tetrahedron, angles 104 to 116°]", "Ga1 and Ga2": "1 S at 2.32 Å and 3 Te at 2.61 to 2.63 Å [GaSTe₃ tetrahedron, angles 101 to 117°]", "Te1, Te2 and Te3": "2 Ga at 2.61 to 2.63 Å and 1 Zn at 2.63 to 2.66 Å", "S": "2 Ga at 2.32 Å and 1 Zn at 2.36 Å"}, "shortest_distances_of_other_pairs_Å": {"Ga–Ga": 3.79, "Zn–Ga": 3.79}, "lowest_mixture_of_other_formulas": [{"formula": "ZnGa2Te4", "space_group": "I-4", "share_of_atoms": 0.75, "formation_energy_eV_per_atom": -0.447, "structure_is_from": "the Materials Project"}, {"formula": "ZnGa2S4", "space_group": "I-4", "share_of_atoms": 0.25, "formation_energy_eV_per_atom": -0.893, "structure_is_from": "the Materials Project"}], "energy_above_that_mixture_meV_per_atom": 29}, "structure": {"cell": {"a": 5.817, "b": 5.843, "c": 6.986, "alpha": 114.53, "beta": 113.03, "gamma": 91.38}, "sites": [["Zn", "1a", 0, 0, 0], ["Ga", "1a", 0.5345, 0.5364, 0.0028], ["Ga", "1a", 0.7601, 0.3014, 0.5267], ["Te", "1a", 0.147, 0.1331, 0.7376], ["Te", "1a", 0.3871, 0.8898, 0.2806], ["Te", "1a", 0.9236, 0.4291, 0.2779], ["S", "1a", 0.6452, 0.6459, 0.7617]], "relaxed_in": "r²SCAN+rVV10", "before_relaxation": {"source": "a calculated one from the Open Quantum Materials Database", "space_group": "P1", "cell": {"a": 5.89, "b": 5.914, "c": 7.077, "alpha": 114.54, "beta": 112.79, "gamma": 91.53}, "sites": [["Zn", "1a", 0, 0, 0], ["Ga", "1a", 0.5344, 0.5362, 0.0025], ["Ga", "1a", 0.7605, 0.2998, 0.5259], ["Te", "1a", 0.1477, 0.1301, 0.7351], ["Te", "1a", 0.3846, 0.8882, 0.2815], ["Te", "1a", 0.9261, 0.4322, 0.2787], ["S", "1a", 0.6444, 0.6456, 0.7602]]}}, "notes_on_the_results": {"notes": ["Through its 3 Te and 1 S, Zn shares corners with 8 Ga. Through its 3 Te and 1 S, each Ga shares corners with 4 Zn and 4 Ga (Ga–S/Te–Ga 105 to 110°).", "No moments survive from a start with parallel spins.", "The band gap is indirect, from Γ to the zone-boundary point k = (0.5, 0.5, −0.5). The least direct gap lies at Γ. Here k is in the reciprocal axes of the conventional cell."]}, "run_times": {"relaxation_and_ground_state": ["The learned potential PET-MAD, first guess at the structure, which DFT may not use (7 atoms): 13 s on 4 vCPUs (AMD EPYC).", "r²SCAN+rVV10 single point, 2 runs (7 atoms): 10 s (36 k-points) and 21 s (4×4×4 k-mesh, spin-polarised) on 4 vCPUs (AMD EPYC).", "r²SCAN+rVV10 single point (7 atoms, 240 k-points): 11 s on 16 vCPUs (AMD EPYC).", "r²SCAN+rVV10 relaxation (7 atoms, 4×4×4 k-mesh, 6 steps): 13 s on 16 vCPUs (AMD EPYC).", "r²SCAN+rVV10 single point with band energies (7 atoms, 4×4×4 k-mesh, bands at 196 k-points): 17 s on 16 vCPUs (AMD EPYC).", "r²SCAN+rVV10 single point with band energies (7 atoms, 4×4×4 k-mesh, bands at 30 k-points): 17 s on 4 vCPUs (AMD EPYC).", "r²SCAN+rVV10+SOC single point with band energies, 2 runs (7 atoms, 36 k-points): 12 s (bands at 11 k-points) and 15 s (with a search for the band edges over many further k-points) on 16 vCPUs (AMD EPYC).", "Together these used 22 vCPU-minutes."]}}